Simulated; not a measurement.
{"formula": "K2SCl6", "space_group": "Fm-3m", "property": "refractive index and optical absorption", "method": {"name": "r²SCAN+rVV10 by independent particles, moved to HSE06's gap, without excitons, local fields, phonons or spin–orbit coupling", "program": "dft", "known_error": "In our tests on 54 crystals with direct gaps over 1.2 eV, it missed the refractive index measured below the gap by 3% on average, while Abbe numbers were about a quarter too high, and absorption near the edge was often only half the measured."}, "notes": ["The onsets share the error of HSE06's gap. In our tests on 150 semiconductors to which it gave 1 to 4 eV, HSE06 missed the measured gap by 0.3 eV on average, and was up to about 1 eV too narrow in ionic ones.", "The remaining notes are on the crystal's structure and ground state.", "The gap of a halide in r²SCAN+rVV10 is typically 25 to 35% too narrow, by our tests."], "structure": {"cell": {"a": 9.617}, "sites": [["K", "8c", 0.25, 0.25, 0.25], ["S", "4a", 0, 0, 0], ["Cl", "24e", 0.2413, 0, 0]], "relaxed_in": "r²SCAN+rVV10", "starting_structure": "a calculated one, made by putting other elements into a structure from the Materials Project or the Crystallography Open Database and relaxing it with the learned potential PET-OMat"}, "values": {"refractive_index_at_long_wavelengths": 2.19, "electronic_permittivity": 4.79, "refractive_index_at_589_nm": 2.39, "abbe_number": 6.3, "onset_of_direct_absorption_at_1_per_μm_eV": 2.94, "onset_above_band_gap_eV": 0.32, "onset_of_direct_absorption_at_10_per_μm_eV": 3.02, "direct_absorption_at_589_nm_per_μm": 0, "efficiency_of_an_ideal_solar_cell_0.5_μm_thick_by_direct_absorption_percent": 4.6}, "ground_state": {"method": "r²SCAN+rVV10", "program": "dft", "energy_above_hull_meV_per_atom": 0, "magnetic_order": "none"}, "notes_on_the_results": {"notes": ["Every transition is moved up by 0.56 eV, which makes the least direct gap 2.94 eV, as in HSE06. The band gap in HSE06 is 2.62 eV, and without phonons nothing is absorbed between the two.", "The transition across r²SCAN+rVV10's least direct gap, at L, is allowed: its Kane energy 2|p|²/m is 1.65 eV, as a mean over polarisations.", "Up to 10 eV, the mean ε₂, smoothed by 0.1 eV, has peaks of 8.3 at 3.8 eV and 7.6 at 5.1 eV.", "Sunlight (AM1.5G) offers 4.8 mA/cm² above the band gap of 2.62 eV, of which a film 500 nm thick on a mirror, with no reflection at its front, absorbs 2.2 by direct transitions. With only the radiative loss of a perfect absorber with that gap, a film's efficiency would be 4.6%. With so indirect a gap a real film also absorbs with a phonon's help, as silicon does, and could be far more efficient.", "The remaining notes are on the crystal's structure and ground state.", "The crystal's relaxation began in space group C2/m with 9 atoms in the primitive cell, and ended within 0.03 Å of the higher symmetry of space group Fm-3m."]}, "run_times": {"this_property": ["HSE06 single point with band energies (9 atoms, 48 k-points, bands at 4 k-points): 7 s on 16 vCPUs (AMD EPYC).", "r²SCAN+rVV10 single point with independent-particle optics (9 atoms, 4×4×4 k-mesh, 75 bands, k·p interpolation between the k-points): 46 s on 4 vCPUs (Intel Xeon).", "r²SCAN+rVV10 single point with independent-particle optics (9 atoms, 4×4×4 k-mesh, 1 k-point for the optics, 17 empty bands): 21 s on 4 vCPUs (Intel Xeon).", "Together these used 6.3 vCPU-minutes."]}}